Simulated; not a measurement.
{"formula": "WTe2", "space_group": "P6_3/mmc", "property": "point defect", "of": {"defect": "interstitial W"}, "method": {"name": "r²SCAN+rVV10 supercell at one k-point, searched from several starting structures in PBEsol, corrected for its size, and set against HSE06's band edges", "program": "VASP 6.6.1, with our DFT code for the band edges and the permittivity, and pydefect 0.10.1 for the correction", "known_error": "This sort of defect wasn't checked systematically, but donors' levels deeper than 0.1 eV were 0.4 eV from measured ones on average, and anion vacancies' 0.6 eV; formation energies were 0.5 eV off for Schottky and Frenkel pairs, nearly all in halides, and a like calculation of neutral oxygen vacancies was 0.8 eV off."}, "notes": ["Charges from +4 to −4 were calculated, in a supercell of 54 atoms whose images lie 10.6 Å apart. There, at one mean-value k-point, away from Γ, VASP relaxed 38 defect structures with PBEsol, and then, with r²SCAN+rVV10, the best at each charge that the defect held. A relaxation stops, often at its first step in the second functional, once it is predicted to gain under 4 meV more in the first or 8 meV in the second, and that gain is counted. One that runs out of steps may have up to 50 meV left. The size correction (after Kumagai and Oba) uses a static permittivity of 8.3 to 18.5 by axis.", "Where W has a partly filled d or f shell, its levels are less sure, since r²SCAN misplaces such a shell.", "Each charge's spin was chosen at a k-point that splits degenerate levels, and in PBEsol unless another came close there, so a higher one may be the true one. Only the nearest neighbours are listed, so longer bonds may be left out.", "The remaining notes are on the crystal's structure and ground state.", "A real form can lie above another if it is made at high pressure or temperature. DFT can also misrank two forms, as r²SCAN puts rutile above anatase, and hcp Co above bcc.", "Without spin–orbit coupling, a narrow gap in r²SCAN+rVV10 of a compound of Sb, Te, Hg or Tl can be too wide as well as too narrow.", "With spin–orbit coupling a gap in r²SCAN+rVV10 is usually too narrow, so it needn't be nearer the real one than the gap without."], "caution": "Some of these results are doubtful; see the notes after them.", "structure": {"cell": {"a": 3.539, "c": 14.212}, "sites": [["W", "2c", "1/3", "2/3", 0.25], ["Te", "4f", "1/3", "2/3", 0.6234]], "relaxed_in": "r²SCAN+rVV10", "starting_structure": "a calculated one from the Materials Project"}, "values": {"host_band_gap_eV": 1.24, "stable_charges": null, "transition_levels": [{"charges": "+1/0", "above_valence_band_eV": null, "below_conduction_band_eV": null}], "formation_energy_with_fermi_level_at_valence_band_top_eV": {"+2": 2.42, "+1": 2.36, "0": null}, "formation_energy_with_fermi_level_in_mid_gap_eV": 2.98, "growth_for_these_energies": {"favours_the_defect": "most", "chemical_potentials_from_elements_at_0_K_eV": {"W": 0.0}, "in_equilibrium_with": ["elemental W"]}, "opposite_growth": {"chemical_potentials_from_elements_at_0_K_eV": {"W": -0.25}, "in_equilibrium_with": ["elemental Te"], "adds_to_formation_energy_eV": 0.25}, "unpaired_electrons": {"+1": 1}}, "ground_state": {"method": "r²SCAN+rVV10", "program": "our DFT code", "energy_above_hull_meV_per_atom": 30, "magnetic_order": "none"}, "notes_on_the_results": {"notes": ["Aligned by the mean electrostatic potential, HSE06's valence-band top lies 0.16 eV below r²SCAN+rVV10's, and its conduction-band bottom 0.11 eV above r²SCAN+rVV10's, whose gap is 0.97 eV with the supercell's settings. These values leave out spin–orbit coupling, which narrows the ground state's gap by 0.19 eV. Unless it is said below, a deep level stays put while those edges move, so its depth changes by that edge's shift.", "The level (+1/0) isn't given: a further electron may well be held like the one before it, but this method can't show how deeply. Whatever that state's energy, the charges +1 and −1 cross 0.77 eV above the valence-band top and 0.47 eV below the conduction-band bottom, so the donor level is at least that deep.", "At a charge of +1, with one unpaired electron and 65% of the atoms' spin on four W, it has 3 W at 2.60 to 2.85 Å and 6 Te at 2.68 to 2.88 Å, and one W atom has moved 1.6 Å away from it. At a charge of −1, with one unpaired electron and 62% of the atoms' spin on five W, it has 3 W at 2.58 to 2.83 Å and 6 Te at 2.69 to 2.87 Å, and one W atom has moved 1.7 Å away from it.", "At a charge of 0 it or the atoms near it can rearrange, but the best such structure that was found misses being stable by 0.73 eV where it comes nearest: it has 3 W at 2.47 to 2.50 Å and 6 Te at 2.75 Å.", "These further numbers aren't settled. By r²SCAN+rVV10's own states, at +4, +3, +2, +1, 0, −1, −2, −3 and −4, (+1/0) lies 0.26 eV inside the conduction band.", "Whether a charge more negative than 0 is stable isn't known, since that turns on an energy that this method can't give.", "These numbers aren't settled, and are only for information. The charges that came out stable are +1 and −1. With the Fermi level at the valence-band top, the formation energy came out at 3.57 eV or less at a charge of 0, 3.91 eV at −1, 5.59 eV at −2, 9.95 eV at −3 and 11.35 eV at −4. A bound isn't a run's energy, but that of the next charge with a weakly bound carrier added. Counted from the valence-band top, the runs put the level (+1/−1) at 0.77 eV.", "With the Fermi level at the valence-band top, the formation energy is 5.26 eV at a charge of +4 and 4.27 eV at +3. By these runs those charges are never stable, and in a larger cell the defect may not keep them.", "The remaining notes are on the crystal's structure and ground state.", "The crystal lies 30 meV per atom above another structure of this formula, one from the Materials Project in space group Pmn2_1."]}, "run_times": {"this_property": ["Our DFT code, r²SCAN single point, 2 runs (6 atoms): 4 s (98 k-points) and 4 s (363 k-points) on 4 vCPUs (AMD EPYC 9R45).", "Our DFT code, r²SCAN single point with band energies, 4 runs (6 atoms): from 4 s (98 k-points, bands at 24 k-points) to 9 s (128 k-points, bands at 4 k-points) on 4 vCPUs, summing to 25 s.", "Our DFT code, HSE06 single point with band energies (6 atoms, 128 k-points, bands at 2 k-points): 77 s on 16 vCPUs (Intel Xeon).", "Our DFT code, r²SCAN DFPT Γ-point phonons, permittivity and Born charges with their ground state (6 atoms, 243 k-points, further k-points of its own for the field's response): 71 s on 4 vCPUs (AMD EPYC 9R45).", "pydefect, finite-size charge corrections, 42 runs: 2 to 4 s each on 4 vCPUs (Intel Xeon), summing to 96 s.", "Its runs, timed or not, include those on the perfect crystal, and any on an element, but not those behind its hull of competing phases."]}}